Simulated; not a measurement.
{"formula": "LaNi9Si2", "space_group": "I4_1/amd", "property": "relaxed structure and formation energy", "method": {"name": "r²SCAN", "program": "dft", "known_error": "On alloys and other crystals with few anions or none in our tests, it missed measured formation enthalpies by 0.05 eV per atom and volumes by 1.5% on average. Its competing phases and elements may have used one too. Put on one zero, their energies agreed within 0.13 meV per atom in nine of ten, but about one magnetic run in fifty ended in another state."}, "notes": ["A learned potential took the relaxation's first steps, and DFT finished it. No distortion of lower symmetry was looked for, except any that an order of spins or orbitals brings, so the crystal may be unstable against one.", "The hull is built from a list of measured and predicted phases of these elements, in the same method. Most of those were relaxed by a learned potential and then loosely by DFT, which in a few left the potential's cell as it was.", "In our tests the cohesive energies of 22 transition metals missed by 0.4 eV per atom on average, and a compound carries its elements' errors in proportion.", "The states at the Fermi level are averaged over about 0.1 eV.", "A label such as Ni1 counts that element's sites, in the structure's order.", "The formation energy is relative to double hcp La, ferromagnetic fcc Ni and diamond Si.", "Our list of phases has no other structure of this formula, so none was compared."], "values": {"formation_energy_eV_per_atom": -0.432, "energy_above_hull_meV_per_atom": 0, "cohesive_energy_eV_per_atom": 5.03, "band_gap_eV": 0.0, "states_at_fermi_level_per_eV_per_atom": 0.54, "unenhanced_sommerfeld_coefficient_mJ_per_K2_per_mol_of_atoms": 1.26, "density_g_per_cm3": 8.13, "volume_Å3_per_atom": 12.3, "magnetic_order": "none", "dimensions_of_bonding": 3, "is_polar": false, "nearest_neighbours_Å": {"Ni–Si": 2.32, "La–Ni": 3.04}, "neighbours": {"La": "18 Ni (8 at 3.04, 2 at 3.09 and 8 at 3.17 Å) and 4 Si at 3.37 Å", "Ni1": "4 Si at 2.56 Å, 8 Ni at 2.60 Å and 2 La at 3.09 Å", "Ni2": "2 Si at 2.32 and 2.36 Å, 8 Ni at 2.40 to 2.60 Å and 2 La at 3.04 and 3.17 Å", "Si": "10 Ni (4 at 2.32, 4 at 2.36 and 2 at 2.56 Å) and 2 La at 3.37 Å"}, "shortest_distances_of_other_pairs_Å": {"Si–Si": 3.79}, "lowest_mixture_of_other_formulas": [{"formula": "Ni3Si", "space_group": "Pm-3m", "share_of_atoms": 0.5, "formation_energy_eV_per_atom": -0.437, "structure_is_from": "the Materials Project"}, {"formula": "LaNi5", "space_group": "P6/mmm", "share_of_atoms": 0.25, "formation_energy_eV_per_atom": -0.235, "structure_is_from": "the Materials Project"}, {"formula": "LaNi4Si", "space_group": "Cmmm", "share_of_atoms": 0.25, "formation_energy_eV_per_atom": -0.503, "structure_is_from": "the Materials Project"}], "energy_above_that_mixture_meV_per_atom": -29}, "structure": {"origin_choice": 2, "cell": {"a": 9.772, "c": 6.185}, "sites": [["La", "4a", 0, 0.75, 0.125], ["Ni", "4b", 0, 0.25, 0.375], ["Ni", "32i", 0.1254, 0.0462, 0.1901], ["Si", "8d", 0, 0, 0.5]], "relaxed_in": "r²SCAN", "before_relaxation": {"source": "a calculated one from the Materials Project", "space_group": "I4_1/amd", "origin_choice": 2, "cell": {"a": 9.868, "c": 6.214}, "sites": [["La", "4a", 0, 0.75, 0.125], ["Ni", "4b", 0, 0.25, 0.375], ["Ni", "32i", 0.125, 0.0462, 0.189], ["Si", "8d", 0, 0, 0.5]]}}, "notes_on_the_results": {"notes": ["The relaxed crystal is itself among the listed phases, one from the Materials Project, and the Materials Project or the COD lists a sample in its space group.", "No lower state came from starting with parallel or opposed spins."]}, "run_times": {"relaxation_and_ground_state": ["The learned potential PET-OMat, first guess at the structure, which DFT may not use (24 atoms): 7 s on 4 vCPUs (Intel Xeon).", "r²SCAN single point, 2 runs (24 atoms): 19 s (108 k-points, light settings) and 31 s (32 k-points, spin-polarised) on 4 vCPUs (AMD EPYC).", "r²SCAN single point, 10 runs: from 14 s (24 atoms, 320 k-points) to 56 s (48 atoms, 54 k-points, spin-polarised, light settings) on 16 vCPUs (AMD EPYC), summing to 4.1 min.", "r²SCAN relaxation (24 atoms, 160 k-points, 6 steps): 21 s on 16 vCPUs (AMD EPYC).", "r²SCAN single point with band energies (24 atoms, 160 k-points, bands at 84 k-points): 25 s on 16 vCPUs (AMD EPYC).", "Together these used 82 vCPU-minutes."]}}